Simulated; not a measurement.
{"formula": "Rh2O3", "space_group": "Pbcn", "property": "shifts of the vibrations at Γ with pressure", "method": {"name": "harmonic modes at Γ, from force constants by perturbation theory in r²SCAN, in cells with 2% less and more volume, with the shape and atoms relaxed", "program": "The DFT code, with our own scripts for the modes and their slopes", "known_error": "In our tests on 14 insulators without moments, half of 62 measured slopes, all under 10 cm⁻¹ per GPa, were met within 0.4, and nine in ten within 1.1."}, "notes": ["A Grüneisen parameter is −d ln ν/d ln V, and a slope is that times the frequency over the bulk modulus, both at zero pressure and 0 K.", "In our tests, two codes' Grüneisen parameters differed by up to 0.15 for lines above 170 cm⁻¹, and mostly by up to 0.4 for those from 90 to 150, and none under 90 was compared. For a line near 90 cm⁻¹ that pressure softens fast, they were −5.9 and −4.4.", "Polar modes are taken at their transverse frequencies.", "The remaining notes are on the crystal's structure and ground state.", "The measured crystal that matches it was made under high pressure, and may be only metastable at normal pressure."], "caution": "The crystal's structure or ground state is in some doubt; see the notes after the results.", "structure": {"cell": {"a": 7.265, "b": 5.183, "c": 5.389}, "sites": [["Rh", "8d", 0.1063, 0.2497, 0.0308], ["O", "4c", 0, 0.5511, 0.25], ["O", "8d", 0.1512, 0.1062, 0.3872]], "relaxed_in": "r²SCAN", "starting_structure": "a measured one from the Crystallography Open Database"}, "values": {"highest_mode_slope_cm-1_per_GPa": 3.8, "highest_mode_gruneisen_parameter": 1.52, "least_gruneisen_parameter_of_modes_from_50_cm-1": 0.62, "modes": [{"frequency_cm-1": 134, "symmetry": "B3u", "allowed_in": "infrared", "gruneisen_parameter": 1.6, "slope_cm-1_per_GPa": 0.8, "kinetic_energy_and_motion": "Rh 85%, O 15%"}, {"frequency_cm-1": 149, "symmetry": "Au", "allowed_in": "neither Raman nor infrared", "gruneisen_parameter": 1.1, "slope_cm-1_per_GPa": 0.7, "kinetic_energy_and_motion": "Rh 84%, O 16%"}, {"frequency_cm-1": 182, "symmetry": "B3g", "allowed_in": "Raman", "gruneisen_parameter": 1.12, "slope_cm-1_per_GPa": 0.8, "kinetic_energy_and_motion": "Rh 93%"}, {"frequency_cm-1": 186, "symmetry": "B1g", "allowed_in": "Raman", "gruneisen_parameter": 1.53, "slope_cm-1_per_GPa": 1.1, "kinetic_energy_and_motion": "Rh 94%"}, {"frequency_cm-1": 187, "symmetry": "B1u", "allowed_in": "infrared", "gruneisen_parameter": 1.19, "slope_cm-1_per_GPa": 0.8, "kinetic_energy_and_motion": "Rh 91%"}, {"frequency_cm-1": 197, "symmetry": "Au", "allowed_in": "neither Raman nor infrared", "gruneisen_parameter": 0.99, "slope_cm-1_per_GPa": 0.7, "kinetic_energy_and_motion": "Rh 92%"}, {"frequency_cm-1": 217, "symmetry": "B3g", "allowed_in": "Raman", "gruneisen_parameter": 0.69, "slope_cm-1_per_GPa": 0.6, "kinetic_energy_and_motion": "Rh 87%"}, {"frequency_cm-1": 219, "symmetry": "B1u", "allowed_in": "infrared", "gruneisen_parameter": 1.89, "slope_cm-1_per_GPa": 1.6, "kinetic_energy_and_motion": "Rh 88%"}, {"frequency_cm-1": 222, "symmetry": "Ag", "allowed_in": "Raman", "gruneisen_parameter": 0.62, "slope_cm-1_per_GPa": 0.5, "kinetic_energy_and_motion": "Rh 86%"}, {"frequency_cm-1": 235, "symmetry": "B3u", "allowed_in": "infrared", "gruneisen_parameter": 1.54, "slope_cm-1_per_GPa": 1.4, "kinetic_energy_and_motion": "Rh 98%"}, {"frequency_cm-1": 240, "symmetry": "B3g", "allowed_in": "Raman", "gruneisen_parameter": 1.39, "slope_cm-1_per_GPa": 1.3, "kinetic_energy_and_motion": "Rh 96%"}, {"frequency_cm-1": 254, "symmetry": "B2u", "allowed_in": "infrared", "gruneisen_parameter": 1.56, "slope_cm-1_per_GPa": 1.5, "kinetic_energy_and_motion": "Rh 100%"}, {"frequency_cm-1": 259, "symmetry": "B1g", "allowed_in": "Raman", "gruneisen_parameter": 1.23, "slope_cm-1_per_GPa": 1.2, "kinetic_energy_and_motion": "Rh 99%"}, {"frequency_cm-1": 266, "symmetry": "Ag", "allowed_in": "Raman", "gruneisen_parameter": 1.18, "slope_cm-1_per_GPa": 1.2, "kinetic_energy_and_motion": "Rh 97%"}, {"frequency_cm-1": 267, "symmetry": "B2g", "allowed_in": "Raman", "gruneisen_parameter": 1.04, "slope_cm-1_per_GPa": 1.1, "kinetic_energy_and_motion": "Rh 96%"}, {"frequency_cm-1": 281, "symmetry": "B1g", "allowed_in": "Raman", "gruneisen_parameter": 0.95, "slope_cm-1_per_GPa": 1.0, "kinetic_energy_and_motion": "Rh 95%"}, {"frequency_cm-1": 282, "symmetry": "B2g", "allowed_in": "Raman", "gruneisen_parameter": 1.28, "slope_cm-1_per_GPa": 1.4, "kinetic_energy_and_motion": "Rh 97%"}, {"frequency_cm-1": 288, "symmetry": "Ag", "allowed_in": "Raman", "gruneisen_parameter": 1.21, "slope_cm-1_per_GPa": 1.3, "kinetic_energy_and_motion": "Rh 95%"}, {"frequency_cm-1": 290, "symmetry": "Au", "allowed_in": "neither Raman nor infrared", "gruneisen_parameter": 1.27, "slope_cm-1_per_GPa": 1.4, "kinetic_energy_and_motion": "Rh 98%"}, {"frequency_cm-1": 299, "symmetry": "B2u", "allowed_in": "infrared", "gruneisen_parameter": 1.81, "slope_cm-1_per_GPa": 2.1, "kinetic_energy_and_motion": "Rh 93%"}, {"frequency_cm-1": 317, "symmetry": "B2g", "allowed_in": "Raman", "gruneisen_parameter": 1.66, "slope_cm-1_per_GPa": 2.0, "kinetic_energy_and_motion": "Rh 97%"}, {"frequency_cm-1": 416, "symmetry": "B3g", "allowed_in": "Raman", "gruneisen_parameter": 1.46, "slope_cm-1_per_GPa": 2.3, "kinetic_energy_and_motion": "O 99%"}, {"frequency_cm-1": 420, "symmetry": "B1g", "allowed_in": "Raman", "gruneisen_parameter": 1.41, "slope_cm-1_per_GPa": 2.3, "kinetic_energy_and_motion": "O 99%"}, {"frequency_cm-1": 428, "symmetry": "B3u", "allowed_in": "infrared", "gruneisen_parameter": 1.26, "slope_cm-1_per_GPa": 2.1, "kinetic_energy_and_motion": "O 94%"}, {"frequency_cm-1": 438, "symmetry": "B1u", "allowed_in": "infrared", "gruneisen_parameter": 1.39, "slope_cm-1_per_GPa": 2.3, "kinetic_energy_and_motion": "O 92%"}, {"frequency_cm-1": 459, "symmetry": "Ag", "allowed_in": "Raman", "gruneisen_parameter": 1.16, "slope_cm-1_per_GPa": 2.0, "kinetic_energy_and_motion": "O 89%"}, {"frequency_cm-1": 466, "symmetry": "B3u", "allowed_in": "infrared", "gruneisen_parameter": 1.28, "slope_cm-1_per_GPa": 2.3, "kinetic_energy_and_motion": "O 98%"}, {"frequency_cm-1": 467, "symmetry": "Au", "allowed_in": "neither Raman nor infrared", "gruneisen_parameter": 1.27, "slope_cm-1_per_GPa": 2.3, "kinetic_energy_and_motion": "O 97%"}, {"frequency_cm-1": 480, "symmetry": "B2g", "allowed_in": "Raman", "gruneisen_parameter": 1.4, "slope_cm-1_per_GPa": 2.6, "kinetic_energy_and_motion": "O 96%"}, {"frequency_cm-1": 493, "symmetry": "B3g", "allowed_in": "Raman", "gruneisen_parameter": 1.07, "slope_cm-1_per_GPa": 2.0, "kinetic_energy_and_motion": "O 93%"}, {"frequency_cm-1": 503, "symmetry": "B1u", "allowed_in": "infrared", "gruneisen_parameter": 1.77, "slope_cm-1_per_GPa": 3.4, "kinetic_energy_and_motion": "O 94%; stretches Rh–O"}, {"frequency_cm-1": 512, "symmetry": "B2u", "allowed_in": "infrared", "gruneisen_parameter": 1.22, "slope_cm-1_per_GPa": 2.4, "kinetic_energy_and_motion": "O 95%"}, {"frequency_cm-1": 518, "symmetry": "B3u", "allowed_in": "infrared", "gruneisen_parameter": 2.19, "slope_cm-1_per_GPa": 4.3, "kinetic_energy_and_motion": "O 93%; stretches Rh–O"}, {"frequency_cm-1": 525, "symmetry": "B1g", "allowed_in": "Raman", "gruneisen_parameter": 1.36, "slope_cm-1_per_GPa": 2.7, "kinetic_energy_and_motion": "O 95%"}, {"frequency_cm-1": 530, "symmetry": "B3g", "allowed_in": "Raman", "gruneisen_parameter": 1.86, "slope_cm-1_per_GPa": 3.8, "kinetic_energy_and_motion": "O 95%; stretches Rh–O"}, {"frequency_cm-1": 539, "symmetry": "Au", "allowed_in": "neither Raman nor infrared", "gruneisen_parameter": 1.89, "slope_cm-1_per_GPa": 3.9, "kinetic_energy_and_motion": "O 88%; stretches Rh–O"}, {"frequency_cm-1": 547, "symmetry": "Ag", "allowed_in": "Raman", "gruneisen_parameter": 2.03, "slope_cm-1_per_GPa": 4.2, "kinetic_energy_and_motion": "O 95%; stretches Rh–O"}, {"frequency_cm-1": 553, "symmetry": "Au", "allowed_in": "neither Raman nor infrared", "gruneisen_parameter": 1.95, "slope_cm-1_per_GPa": 4.1, "kinetic_energy_and_motion": "O 92%; stretches Rh–O"}, {"frequency_cm-1": 556, "symmetry": "Ag", "allowed_in": "Raman", "gruneisen_parameter": 1.66, "slope_cm-1_per_GPa": 3.5, "kinetic_energy_and_motion": "O 100%; stretches Rh–O"}, {"frequency_cm-1": 557, "symmetry": "B3u", "allowed_in": "infrared", "gruneisen_parameter": 1.77, "slope_cm-1_per_GPa": 3.8, "kinetic_energy_and_motion": "O 89%; stretches Rh–O"}, {"frequency_cm-1": 561, "symmetry": "B2g", "allowed_in": "Raman", "gruneisen_parameter": 1.59, "slope_cm-1_per_GPa": 3.4, "kinetic_energy_and_motion": "O 98%; stretches Rh–O"}, {"frequency_cm-1": 565, "symmetry": "B1g", "allowed_in": "Raman", "gruneisen_parameter": 1.6, "slope_cm-1_per_GPa": 3.5, "kinetic_energy_and_motion": "O 100%; stretches Rh–O"}, {"frequency_cm-1": 572, "symmetry": "B1u", "allowed_in": "infrared", "gruneisen_parameter": 1.31, "slope_cm-1_per_GPa": 2.9, "kinetic_energy_and_motion": "O 92%; stretches Rh–O"}, {"frequency_cm-1": 572, "symmetry": "Ag", "allowed_in": "Raman", "gruneisen_parameter": 1.85, "slope_cm-1_per_GPa": 4.0, "kinetic_energy_and_motion": "O 96%; stretches Rh–O"}, {"frequency_cm-1": 575, "symmetry": "B2u", "allowed_in": "infrared", "gruneisen_parameter": 1.75, "slope_cm-1_per_GPa": 3.8, "kinetic_energy_and_motion": "O 100%; stretches Rh–O"}, {"frequency_cm-1": 578, "symmetry": "B3g", "allowed_in": "Raman", "gruneisen_parameter": 1.89, "slope_cm-1_per_GPa": 4.2, "kinetic_energy_and_motion": "O 91%; stretches Rh–O"}, {"frequency_cm-1": 583, "symmetry": "B1g", "allowed_in": "Raman", "gruneisen_parameter": 1.72, "slope_cm-1_per_GPa": 3.8, "kinetic_energy_and_motion": "O 96%; stretches Rh–O"}, {"frequency_cm-1": 585, "symmetry": "B2g", "allowed_in": "Raman", "gruneisen_parameter": 1.61, "slope_cm-1_per_GPa": 3.6, "kinetic_energy_and_motion": "O 97%; stretches Rh–O"}, {"frequency_cm-1": 594, "symmetry": "B2g", "allowed_in": "Raman", "gruneisen_parameter": 1.73, "slope_cm-1_per_GPa": 3.9, "kinetic_energy_and_motion": "O 99%; stretches Rh–O"}, {"frequency_cm-1": 596, "symmetry": "Au", "allowed_in": "neither Raman nor infrared", "gruneisen_parameter": 1.58, "slope_cm-1_per_GPa": 3.6, "kinetic_energy_and_motion": "O 96%; stretches Rh–O"}, {"frequency_cm-1": 597, "symmetry": "B2u", "allowed_in": "infrared", "gruneisen_parameter": 1.51, "slope_cm-1_per_GPa": 3.4, "kinetic_energy_and_motion": "O 95%; stretches Rh–O"}, {"frequency_cm-1": 601, "symmetry": "B1u", "allowed_in": "infrared", "gruneisen_parameter": 1.76, "slope_cm-1_per_GPa": 4.0, "kinetic_energy_and_motion": "O 91%; stretches Rh–O"}, {"frequency_cm-1": 618, "symmetry": "B2u", "allowed_in": "infrared", "gruneisen_parameter": 1.61, "slope_cm-1_per_GPa": 3.8, "kinetic_energy_and_motion": "O 84%, Rh 16%; stretches Rh–O"}, {"frequency_cm-1": 653, "symmetry": "B3g", "allowed_in": "Raman", "gruneisen_parameter": 1.62, "slope_cm-1_per_GPa": 4.0, "kinetic_energy_and_motion": "O 97%; stretches Rh–O"}, {"frequency_cm-1": 658, "symmetry": "B3u", "allowed_in": "infrared", "gruneisen_parameter": 1.54, "slope_cm-1_per_GPa": 3.9, "kinetic_energy_and_motion": "O 91%; stretches Rh–O"}, {"frequency_cm-1": 659, "symmetry": "B1g", "allowed_in": "Raman", "gruneisen_parameter": 1.61, "slope_cm-1_per_GPa": 4.0, "kinetic_energy_and_motion": "O 98%; stretches Rh–O"}, {"frequency_cm-1": 662, "symmetry": "B1u", "allowed_in": "infrared", "gruneisen_parameter": 1.52, "slope_cm-1_per_GPa": 3.8, "kinetic_energy_and_motion": "O 91%; stretches Rh–O"}], "bulk_modulus_GPa": 262, "percent_change_of_axes_for_1_percent_of_volume": {"a": 0.39, "b": 0.31, "c": 0.3}}, "ground_state": {"method": "r²SCAN", "program": "dft", "energy_above_hull_meV_per_atom": 0, "magnetic_order": "none"}, "notes_on_the_results": {"notes": ["A separate calculation of its harmonic spectrum, by frozen waves, found no imaginary mode at its own wavevectors.", "The remaining notes are on the crystal's structure and ground state.", "In our tests on compounds of Rh, Ir, Pd, Pt or Au with oxygen or a halogen, so narrow a gap in r²SCAN was typically 45 to 65% narrower than HSE06's, which may itself be too wide."]}, "run_times": {"this_property": ["r²SCAN relaxation in a fixed cell, 6 runs (20 atoms, 200 k-points): from 11 s (1 step) to 16 s (3 steps) on 16 vCPUs (AMD EPYC), summing to 86 s.", "r²SCAN DFPT Γ-point phonons with their ground state, 3 runs (20 atoms, 120 k-points): 40 to 52 s each on 16 vCPUs (AMD EPYC), summing to 2.2 min.", "Together these used 58 vCPU-minutes."]}}